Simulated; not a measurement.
{"formula": "LaIrPdP2", "space_group": "P4/nmm", "property": "electric field gradients and quadrupole couplings", "method": {"name": "r²SCAN", "program": "dft", "known_error": "These runs use's own PAW data, which differ from the ground state's."}, "notes": ["The gradients are for atoms at rest. Vzz is the tensor's principal value of largest size. A coupling is the size of eQVzz/h, for the isotope's tabulated quadrupole moment Q (Stone, IAEA, INDC(NDS)-0833, 2021). A site's number counts its element's sites in the structure's order.", "Spin–orbit coupling is left out, which can move the gradients at and beside Ir. In our tests it moved some heavy elements' by next to nothing, and Bi's in Bi₂Se₃ by over half."], "caution": "Some of these results are doubtful; see the notes after them.", "structure": {"origin_choice": 2, "cell": {"a": 4.286, "c": 9.563}, "sites": [["La", "2c", 0.25, 0.25, 0.2544], ["Ir", "2c", 0.25, 0.25, 0.606], ["Pd", "2a", 0.75, 0.25, 0], ["P", "2b", 0.75, 0.25, 0.5], ["P", "2c", 0.25, 0.25, 0.8562]], "relaxed_in": "r²SCAN", "starting_structure": "a calculated one from the Open Quantum Materials Database"}, "values": {"sites": {"La": {"Vzz_1e21_V_per_m2": -1.07, "asymmetry": 0.0, "isotope": "139La", "quadrupole_coupling_size_MHz": 5.33, "highest_NQR_line_MHz": 1.14}, "Ir": {"Vzz_1e21_V_per_m2": -7.35, "asymmetry": 0.0, "Vzz_axis": "along c (towards a neighbouring P)", "isotope": "191Ir", "quadrupole_coupling_size_MHz": 145, "highest_NQR_line_MHz": 72.5}, "Pd": {"Vzz_1e21_V_per_m2": null}, "P1": {"Vzz_1e21_V_per_m2": -2.12, "asymmetry": 0.0}, "P2": {"Vzz_1e21_V_per_m2": 1.57, "asymmetry": 0.0}}}, "ground_state": {"method": "r²SCAN", "program": "dft", "energy_above_hull_meV_per_atom": 0, "magnetic_order": "none"}, "notes_on_the_results": {"notes": ["In 10²¹ V/m², Vzz comes out as −0.26 (asymmetry 0.00) at Pd. That isn't given as a value, since it's what is left of large parts that cancel, on which our codes have disagreed.", "By Löwdin's projections in the DFT code, Ir's d orbitals hold 8.00 electrons, and dxy + dx²−y² − (dxz + dyz)/2 − dz² is −0.12, with z along the axis of Vzz. These counts move charge from anions to cations, so they compare only between sites with like neighbours, and to about 0.03 electron. A positive imbalance makes Vzz more positive, but uneven p orbitals, which aren't counted, often outweigh it.", "The gradient at Ir is less sure than the known error says.", "At La, P1 and P2, a coarser mesh of k-points may change the gradient by up to a quarter, or by 0.04 × 10²¹ V/m² where it is small."]}, "run_times": {"this_property": ["r²SCAN single point with electric field gradients (10 atoms, 2,250 k-points): 52 s on 4 vCPUs (Intel Xeon).", "r²SCAN single point with electric field gradients on a coarser k-mesh as a check (10 atoms, 1,152 k-points): 56 s on 4 vCPUs (Intel Xeon).", "r²SCAN single point (10 atoms, 486 k-points): 18 s on 4 vCPUs (AMD EPYC).", "Together these used 8.4 vCPU-minutes."]}}